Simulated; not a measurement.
{"material": "amorphous Si₅₉H₃₄C₇ at 2.000 g/cm³", "nominal_atomic_percent": {"C": 7.0, "H": 34.0, "Si": 59.0}, "how_its_cells_were_made": "Learned potentials (NEPs) cooled 6 melts of about 129 atoms (starting temperature 2200 to 2400 K) at 5.1 to 21 K/ps, at the stated density. Of several coolings of each, the amorphous one of lowest energy was annealed by the learned potential PET-MAD. The amorphous ones were 6 from NEP89. VASP, in r²SCAN+rVV10 without spin, then relaxed each glass's atoms at 0 K. Springs hindered gas molecules from forming while it was hot. The density is an input. So fast a quench leaves far more dangling bonds than a real film has, and the composition may really crystallise or unmix.", "caution": "Some of these results are doubtful; see the notes after them.", "remarks": ["Some of these results are doubtful; see the notes after them."], "cell": "Number 2 of 6. One cell's values scatter about the glass's.", "atoms_in_the_cell": {"C": 9, "H": 44, "Si": 77}, "structure": {"method": "A learned potential's quench, last relaxed in r²SCAN+rVV10 by our DFT code.", "cubic_cell_side_angstrom": 12.433, "positions_angstrom": {"C": [[5.08, 1.36, 7.92], [2.56, 11.08, 5.17], [0.12, 11.45, 10.38], [0.77, 9.78, 8.64], [3.05, 2.61, 6.09], [1.58, 10.2, 0.62], [4.13, 10.2, 8.43], [10.61, 10.23, 5.93], [1.21, 11.01, 9.41]], "H": [[4.74, 0.4, 7.54], [2.12, 9.64, 1.39], [5.31, 11.31, 6.21], [12.12, 12.25, 6.82], [0.44, 12.28, 11.01], [2.07, 1.96, 8.57], [3.31, 10.7, 7.9], [8.7, 0.63, 10.77], [0.66, 8.92, 9.3], [2.13, 10.8, 9.96], [0.87, 9.07, 5.68], [8.41, 10.4, 8.75], [12.31, 10.62, 11.06], [9.92, 8.87, 8.1], [2.63, 8.61, 10.06], [11.51, 8.65, 11.51], [2.81, 1.57, 5.82], [11.56, 10.15, 5.39], [4.25, 10.73, 9.38], [0.72, 9.63, 0.31], [4.53, 9.3, 3.5], [1.94, 10.92, 4.29], [3.26, 11.89, 4.96], [6.12, 1.29, 8.23], [1.25, 11.15, 1.03], [9.85, 11.38, 10.26], [12.23, 9.92, 8.17], [1.14, 8.0, 11.54], [12.17, 2.22, 11.82], [2.23, 10.37, 12.2], [11.01, 7.74, 9.63], [6.44, 10.51, 4.17], [3.13, 10.17, 5.37], [1.94, 11.33, 6.02], [1.45, 9.53, 7.83], [1.71, 0.62, 1.99], [12.06, 10.0, 2.27], [11.33, 12.22, 1.13], [4.23, 10.97, 11.33], [4.47, 1.61, 8.79], [1.44, 11.83, 8.72], [0.61, 0.47, 4.83], [2.75, 8.32, 3.33], [2.51, 0.64, 10.67]], "Si": [[7.33, 0.08, 10.56], [2.97, 6.91, 2.9], [4.98, 8.04, 12.21], [9.95, 2.92, 10.67], [8.68, 2.87, 6.22], [0.4, 4.0, 1.81], [11.9, 2.67, 7.02], [2.77, 1.64, 11.75], [4.5, 11.5, 1.99], [6.13, 2.07, 2.82], [6.4, 2.1, 11.32], [7.5, 11.54, 8.42], [10.49, 8.2, 0.07], [7.5, 7.99, 2.88], [1.4, 6.69, 12.17], [8.25, 11.45, 1.56], [4.39, 3.22, 11.25], [7.27, 10.75, 12.03], [4.35, 4.42, 0.82], [8.55, 6.33, 8.2], [5.67, 10.43, 7.37], [5.48, 4.65, 7.65], [6.58, 4.88, 1.34], [12.05, 1.57, 4.93], [4.85, 2.68, 6.61], [10.76, 6.46, 8.91], [0.93, 6.23, 2.0], [11.08, 8.88, 2.27], [0.97, 3.02, 12.15], [6.49, 12.23, 2.89], [6.37, 4.86, 3.77], [10.54, 1.66, 8.79], [11.91, 7.09, 3.57], [3.1, 0.85, 1.49], [2.17, 5.04, 8.69], [10.82, 11.62, 7.17], [9.66, 2.49, 0.61], [3.51, 6.59, 0.69], [10.21, 5.38, 3.78], [5.01, 10.37, 0.03], [7.87, 0.38, 4.89], [10.05, 0.74, 3.95], [8.12, 7.48, 6.24], [3.56, 8.45, 8.9], [8.93, 0.66, 7.25], [8.14, 6.28, 4.27], [6.02, 8.38, 6.28], [10.14, 5.9, 12.36], [4.32, 4.95, 9.63], [7.73, 4.18, 8.01], [2.87, 3.61, 4.5], [11.13, 4.9, 10.52], [2.56, 6.95, 7.31], [9.4, 11.0, 4.73], [6.63, 2.74, 5.01], [1.82, 3.0, 7.51], [7.0, 7.37, 0.69], [11.0, 11.88, 9.47], [4.66, 6.47, 6.44], [3.91, 2.79, 2.52], [5.15, 7.16, 10.06], [0.97, 4.91, 10.74], [4.2, 5.57, 4.36], [7.93, 5.57, 11.61], [7.37, 2.74, 0.92], [11.36, 4.57, 5.65], [10.07, 8.6, 6.64], [9.04, 9.71, 2.87], [8.33, 8.72, 11.66], [10.55, 4.39, 1.66], [7.79, 3.61, 10.26], [0.57, 3.58, 4.1], [7.48, 7.25, 10.01], [5.88, 9.11, 4.09], [0.87, 7.58, 5.66], [10.1, 0.46, 1.64], [11.52, 6.69, 6.76]]}}, "density": {"method": "It's an input.", "g_per_cm3": 2.0}, "pressure": {"method": "The static pressure at that density, in r²SCAN+rVV10 by our DFT code.", "known_error": "It was within 1.5 GPa of VASP's in 19 films. It depends on the quench, and isn't a prediction of a deposited film's stress.", "gpa": 2.2}, "thermal_conductivity": {"method": "Calculated by the harmonic theory of Allen and Feldman, in r²SCAN+rVV10 without spin, by our plane-wave PAW DFT code. That relaxed the cell's atoms again at its volume, to 0.003 eV/Å, and found its force constants by perturbation theory, at 500 eV and the k-point (¼, ¼, ¼). They were interpolated to 4×4×4 wavevectors. The long-ranged forces of the Born charges are left out in this cell, where the filled and empty levels at that k-point, which may be a defect's, lie within 0.5 eV, and the levels there are smeared by 0.05 eV. A mode's diffusivity sums its couplings to the others by the heat flux, and we gave that sum's delta function a Gaussian's standard deviation of 1.1 meV, which is four spacings of the lower half of the modes. The modes have Bose–Einstein statistics, and the structure is frozen at every temperature. Anharmonicity, the long free paths of sound waves, any electrons' heat and a film's interfaces are left out.", "known_error": "It failed its check, and can read far too low. For 17 films of silicon nitride, silicon and carbon at room temperature, it gave a median 0.7 of the measured value, and 0.4 to 1.0 for eight in ten. It told them apart no better than one constant does. Hydrogenated silicon came out at a third of the measured value, and a bulk diamond-like carbon at under a tenth. Three carbon films read 0.8 to 1.5 at room temperature, and 0.4 to 0.9 at 100 K.", "at_300_k_w_per_m_k": 0.552, "along_x_y_and_z_at_300_k_w_per_m_k": [0.52, 0.528, 0.609], "by_temperature_w_per_m_k": {"100 K": 0.344, "150 K": 0.44, "200 K": 0.496, "250 K": 0.531, "300 K": 0.552, "400 K": 0.577, "500 K": 0.59, "600 K": 0.597}}, "notes_on_the_results": {"caution": ["Some or all of this glass's cells have partly unmixed, into domains about as wide as a cell. So the values can depend on the cell's size, and needn't be a uniform glass's."], "remarks": ["The cells together hold free molecules, which a real film might lose: 2 C2H6, 16 CH4."]}, "run_times": ["r²SCAN+rVV10 relaxation, perturbation theory and Allen–Feldman sums in our DFT code (130 atoms): 1,710 s on 16 vCPUs (AMD EPYC)."]}